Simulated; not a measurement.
{"formula": "C12H6O4·2H2O", "space_group": "P-1", "property": "electric field gradients and quadrupole couplings", "method": {"name": "r²SCAN+rVV10", "program": "dft", "known_error": "In our tests on 74 crystals, 83 quadrupole couplings of various elements lay typically 10% from the measured ones, and within 25% four times in five, though small ones can be far off."}, "notes": ["The gradients are for atoms at rest. Vzz is the tensor's principal value of largest size. A coupling is the size of eQVzz/h, for the isotope's tabulated quadrupole moment Q (Stone, IAEA, INDC(NDS)-0833, 2021). A site's number counts its element's sites in the structure's order.", "Our tests had no ²H. Where water or a CH₃, NH₃ or NH₄ group turns, a measured coupling is an average, and can be far smaller.", "The remaining notes are on the crystal's structure and ground state.", "In a crystal of molecules, the gap in r²SCAN+rVV10 was typically 35 to 45% narrower than by G₀W₀ in our tests."], "caution": "Some of these results are doubtful; see the notes after them.", "structure": {"cell": {"a": 3.609, "b": 6.086, "c": 12.569, "alpha": 100.31, "beta": 87.88, "gamma": 96.18}, "sites": [["C", "2i", 0.0366, 0.4553, 0.1042], ["C", "2i", 0.1161, 0.7119, 0.9758], ["C", "2i", 0.153, 0.6696, 0.0809], ["C", "2i", 0.2993, 0.8409, 0.1642], ["C", "2i", 0.4363, 0.842, 0.677], ["C", "2i", 0.4171, 0.9873, 0.237], ["H", "2i", -0.022, 0.2804, 0.5143], ["H", "2i", 0.0698, 0.4239, 0.185], ["H", "2i", 0.1958, 0.1701, 0.5916], ["H", "2i", 0.2098, 0.8761, 0.9571], ["H", "2i", 0.3481, 0.5152, 0.6331], ["O", "2i", 0.117, 0.3135, 0.5812], ["O", "2i", 0.2674, 0.8879, 0.6014], ["O", "2i", 0.496, 0.6397, 0.6874]], "relaxed_in": "r²SCAN+rVV10", "starting_structure": "a measured one from the Crystallography Open Database"}, "values": {"sites": {"C1": {"Vzz_1e21_V_per_m2": 3.27, "asymmetry": 0.27}, "C2": {"Vzz_1e21_V_per_m2": 2.93, "asymmetry": 0.23}, "C3": {"Vzz_1e21_V_per_m2": -2.05, "asymmetry": 0.95}, "C4": {"Vzz_1e21_V_per_m2": -2.78, "asymmetry": 0.63}, "C5": {"Vzz_1e21_V_per_m2": 2.95, "asymmetry": 0.5}, "C6": {"Vzz_1e21_V_per_m2": -1.66, "asymmetry": 0.25}, "H1": {"Vzz_1e21_V_per_m2": 3.69, "asymmetry": 0.14, "isotope": "2H", "quadrupole_coupling_size_MHz": 0.255, "highest_NQR_line_MHz": 0.2}, "H2": {"Vzz_1e21_V_per_m2": 2.83, "asymmetry": 0.07, "isotope": "2H", "quadrupole_coupling_size_MHz": 0.196, "highest_NQR_line_MHz": 0.15}, "H3": {"Vzz_1e21_V_per_m2": 3.48, "asymmetry": 0.15, "isotope": "2H", "quadrupole_coupling_size_MHz": 0.241, "highest_NQR_line_MHz": 0.19}, "H4": {"Vzz_1e21_V_per_m2": 2.86, "asymmetry": 0.06, "isotope": "2H", "quadrupole_coupling_size_MHz": 0.198, "highest_NQR_line_MHz": 0.151}, "H5": {"Vzz_1e21_V_per_m2": 1.69, "asymmetry": 0.22, "isotope": "2H", "quadrupole_coupling_size_MHz": 0.117, "highest_NQR_line_MHz": 0.094}, "O1": {"Vzz_1e21_V_per_m2": -14.6, "asymmetry": 0.67, "Vzz_axis": "at 87° to the line to its nearest atom, an H", "isotope": "17O", "quadrupole_coupling_size_MHz": 9.04, "highest_NQR_line_MHz": 2.53}, "O2": {"Vzz_1e21_V_per_m2": -12.9, "asymmetry": 0.44, "Vzz_axis": "at 90° to its shortest bond (to C)", "isotope": "17O", "quadrupole_coupling_size_MHz": 8.0, "highest_NQR_line_MHz": 2.32}, "O3": {"Vzz_1e21_V_per_m2": 12.3, "asymmetry": 0.21, "Vzz_axis": "at 47° to the line to its nearest atom, an H", "isotope": "17O", "quadrupole_coupling_size_MHz": 7.64, "highest_NQR_line_MHz": 2.27}}}, "ground_state": {"method": "r²SCAN+rVV10", "program": "dft", "energy_above_hull_meV_per_atom": 294, "magnetic_order": "none"}, "notes_on_the_results": {"notes": ["By Löwdin's projections, O1's p orbital along the axis of Vzz holds 1.96 electrons, and the two across it 1.56 each on average; O2's p orbital along the axis of Vzz holds 1.80 electrons, and the two across it 1.49 each on average; O3's p orbital along the axis of Vzz holds 1.36 electrons, and the two across it 1.72 each on average. These counts move charge from anions to cations, so they compare only between sites with like neighbours, and to about 0.03 electron. In our tests such counts followed large changes of a gradient, but not always those of about 10%.", "Where the asymmetry is near 1, Vzz's sign and axis say little.", "The remaining notes are on the crystal's structure and ground state.", "Its volume ends 11% smaller than in the measured structure from which it began. The calculation leaves out thermal and zero-point expansion."]}, "run_times": {"this_property": ["r²SCAN+rVV10 single point with electric field gradients (28 atoms, 168 k-points): 12 s on 16 vCPUs (Intel Xeon).", "r²SCAN+rVV10 single point (28 atoms, 168 k-points): 19 s on 16 vCPUs (AMD EPYC).", "Together these used 8.3 vCPU-minutes."]}}